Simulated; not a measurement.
{"formula": "TlCuScS3", "space_group": "P2_1/m", "property": "orbital make-up of the electronic states", "method": {"name": "r²SCAN, with Löwdin's projections of the states", "program": "our DFT code", "known_error": "In our tests on 61 crystals, our DFT code and VASP agreed within 0.05 eV on a centre and 1 point on a share nine times in ten, but another choice of orbitals often changes a share by 10 to 60% of itself, and typically moves a centre by 0.1 eV, or by 0.3 for an early metal's d and 0.7 for a metal's p."}, "notes": ["Our DFT code projects the states on free atoms' orbitals, made orthogonal by Löwdin's method, and our own script averages over energy, so counts and shares are approximate.", "A shell's centre is the mean energy of the middle 80% of its filled states, over all its element's atoms, and its marks are the means around their 10% and 90% points. Its count includes its share of the bonds, so a formally empty shell has one too.", "Energies are from the Fermi level, and states are counted down to −12 eV, or −17 for Tl 6s, Tl 6p, Sc 3d and S 3p. A shell may have gaps between its marks, so its centre is a mean and needn't be a level. Weight in a distant band can pull a mark far out, and the centre too.", "Densities of states are of both spins, and are converged to about 5%, except beside narrow peaks and in dips. Those at the Fermi level are averaged over about 0.1 eV, so beside a steep edge they take in its tail.", "The rest of the states lies in shells that aren't named, such as most elements' outer s, or in no orbital, as between the atoms. Most metals' empty p shells aren't projected on, so their neighbours' counts and shares take in part of that weight.", "The d shell of Sc is wide enough to take in part of the neighbours' states, so its weight in the filled states and at the Fermi level can be too high.", "These states are calculated without spin–orbit coupling, which would split Tl 6p."], "structure": {"cell": {"a": 8.507, "b": 3.754, "c": 9.056, "beta": 110.1}, "sites": [["Tl", "2e", 0.2096, 0.25, 0.2265], ["Cu", "2e", 0.0836, 0.25, 0.6005], ["Sc", "2e", 0.6724, 0.25, 0.143], ["S", "2e", 0.1217, 0.25, 0.8638], ["S", "2e", 0.5318, 0.25, 0.8445], ["S", "2e", 0.8007, 0.25, 0.459]], "relaxed_in": "r²SCAN", "starting_structure": "a calculated one from the Alexandria database"}, "values": {"filled_shells": {"Tl 6s": {"electrons_per_atom": 1.9, "centre_eV": -4.09, "lower_mark_eV": -5.8, "upper_mark_eV": -1.1}, "Tl 6p": {"electrons_per_atom": 0.9, "centre_eV": null, "lower_mark_eV": null, "upper_mark_eV": -1.1}, "Cu 3d": {"electrons_per_atom": 9.5, "centre_eV": -2.63, "lower_mark_eV": -4.2, "upper_mark_eV": -0.8}, "Sc 3d": {"electrons_per_atom": 1.6, "centre_eV": null, "lower_mark_eV": null, "upper_mark_eV": -0.9}, "S 3p": {"electrons_per_atom": 4.8, "centre_eV": -2.49, "lower_mark_eV": -4.8, "upper_mark_eV": -0.5}}, "states_at_the_fermi_level_per_eV_per_atom": 0.44, "mean_states_per_eV_per_atom_in_ranges_from_the_fermi_level": {"−1.5 to 0 eV": 0.76, "−0.3 to 0 eV": 0.65, "0 to 0.3 eV": 0.39, "0 to 1.5 eV": 0.11}, "shares_at_the_fermi_level_percent": {"S 3p": 62, "Cu 3d": 26, "Tl 6s": 4, "Sc 3d": 4, "Tl 6p": 1, "the rest": 3}, "states_at_the_fermi_level_per_eV_per_atom_of_its_element": {"Tl 6s": 0.12, "Tl 6p": 0.027, "Cu 3d": 0.68, "Sc 3d": 0.095, "S 3p": 0.54}}, "ground_state": {"method": "r²SCAN", "program": "our DFT code", "energy_above_hull_meV_per_atom": 54, "magnetic_order": "none"}, "notes_on_the_results": {"notes": ["Part of Tl 6p lies far down, among the s bands, which pull its lower mark down to −12.4 eV, and can pull its centre too, which comes out at −4.88 eV, so neither is given as a value.", "Part of Sc 3d lies far down, among the s bands, which pull its lower mark down to −9.3 eV, and can pull its centre too, which comes out at −2.65 eV, so neither is given as a value.", "Within 1.5 eV of the Fermi level the density of states, per eV and atom and averaged over about 0.1 eV, is highest (1.02) at −1.30 eV. Within 1.5 eV of the Fermi level it is lowest (0.000) at +1.40 eV."]}, "run_times": {"this_property": ["Our DFT code, r²SCAN single point with density of states (12 atoms, 200 k-points, 1,296-point k-mesh for the density of states): 26 s on 16 vCPUs (AMD EPYC)."]}}